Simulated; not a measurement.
{"formula": "Li(O2)4", "space_group": "R-3m", "property": "optical response and colour of a metal", "method": {"name": "r²SCAN+rVV10", "program": "dft", "known_error": "In our tests on 21 metals, its reflectance near 633 nm missed the measured one by 4 percentage points in the median, but by 19 to 28 in copper, TiN and AuAl₂, and in an earlier test by 38 in VN."}, "notes": ["The spectrum is that of independent particles, without local fields or spin–orbit coupling. The free electrons' damping isn't calculated, but taken as 0.1 eV. The transitions between bands are smeared by 0.1 eV, and their lifetimes, which would smooth peaks and dips, are left out.", "A reflectance is a flat surface's at normal incidence, and the colour is that of its mirror reflection in daylight. They and ε are means over polarisations. The film is free-standing and has that mean ε, and the sunlight is AM1.5G. The sphere is far smaller than the wavelength, and a value for a range is a mean over photon energy. The dip is the lowest clear local minimum from 390 to 750 nm, and its place is only rough.", "These are the figures of the magnetic order that is given, and can change much with that order. The plasma energy and colour can be far off if the moments are false.", "The remaining notes are on the crystal's structure and ground state.", "r²SCAN+rVV10 can give a metal moments that are too large, or that the real one lacks, and can choose the wrong order."], "caution": "Some of these results are doubtful; see the notes after them.", "values": {"unscreened_plasma_energy_of_free_electrons_eV": null, "polarisation_of_plasmon_and_onset": "none, as they are those of the mean ε", "lowest_plasmon_eV": null, "interband_onset_eV": null, "reflectance_percent": {"450 nm": 14, "550 nm": 8, "633 nm": 4, "650 nm": 3}, "permittivity_at_633_nm": {"ε1": 2.1, "ε2": 0.03}, "dip_in_reflectance": {"wavelength_nm": 660, "reflectance_percent": 3}, "interband_ε2": {"0.5 eV": 13, "0.75 eV": 10, "1 eV": 2.7, "1.25 eV": 1.8, "1.5 eV": 0.17, "2 eV": 0.03, "3 eV": 1.9, "5 eV": 0.0}, "colour_CIELAB": {"L*": 33, "a*": -3, "b*": -18, "C*": 18}, "sunlight_absorbed_by_an_opaque_piece_percent": 73, "daylight_through_a_10_nm_film_percent": 93, "width_of_hyperbolic_range_eV": 0.48, "absorption_of_a_small_sphere_in_water_um2_per_um3": {"400 to 700 nm": 8.9, "700 to 1350 nm": 19}, "mean_interband_ε2_from_800_to_2500_nm": 5.2}, "structure": {"cell": {"a": 5.662, "c": 11.28}, "sites": [["Li", "3a", 0, 0, 0], ["O", "6c", 0, 0, 0.4467], ["O", "18h", 0.1653, 0.8347, 0.7784]], "relaxed_in": "r²SCAN+rVV10", "starting_structure": "a calculated one from the Materials Project"}, "ground_state": {"method": "r²SCAN+rVV10", "program": "dft", "energy_above_hull_meV_per_atom": 44, "magnetic_order": "ferrimagnetic", "kind_of_order_is_decided_in_this_method": false}, "notes_on_the_results": {"notes": ["In this method it is a semimetal, whose few free carriers depend on how the Fermi level is smeared. Their plasma energy comes out about 0.4 eV (0.5 across c and 0.0 along c), which is too rough to count as a value, and the plasmon gets none either.", "Up to 8 eV, the mean ε₂ of the transitions between bands has local peaks of 2.5 at 2.9 eV, 11 at 6.9 eV and 5.1 at 7.6 eV. It is already over 1 at 0.3 eV, the lowest energy that is looked at, so no onset is given. But it falls under 1 higher up. Counting only energies below 5 eV, it stays there longest from 3.71 eV, and that stretch ends at 6.65 eV.", "At 633 nm, depending on the polarisation, it reflects 0% across c and 10% along c, a contrast of 10 points.", "Between 0.5 and 5 eV, a small sphere of it in water absorbs with its most prominent peak at 1.34 eV, where its cross-section for each volume is 72 μm² per μm³ and ε is −3.1 + 1.1i for the polarisation that absorbs most. The sphere's plasmon needs ε₁ near −3.5 and a small ε₂.", "From 1.18 eV to 1.66 eV the crystal is hyperbolic: ε₁ is negative for one polarisation and positive for another, and in both larger in size than ε₂. The loss matters least at 1.52 eV, where ε is −1.0 + 0.19i across c and 3.5 + 0.07i along c. Its lower end is set by the negative ε₁, and just beyond it ε is −4.0 + 4.1i across c. Its upper end is set by the negative ε₁, and just beyond it ε is −0.07 + 0.08i across c. The next widest such range is from 7.73 to 7.99 eV.", "The remaining notes are on the crystal's structure and ground state.", "The crystal's relaxation began in space group P1 with 9 atoms in the primitive cell, and ended within 0.03 Å of the higher symmetry of space group R-3m.", "The crystal's strongest bonds, judged by their lengths, formed chains before its relaxation, and now form a three-dimensional network.", "Learned potentials relaxed some other structures of this formula and put them higher, and DFT didn't calculate them, so one may still be lower.", "The magnetic order is undecided, since the lowest states are too close to rank with confidence.", "The crystal's O₂ or O₃ groups have unpaired electrons, which r²SCAN+rVV10 spreads into a band. The superoxides of K, Rb and Cs are really insulators (Kováčik et al., 2012, arXiv:1206.1423), and this crystal may well be one too."]}, "run_times": {"this_property": ["r²SCAN+rVV10 single point with independent-particle optics (9 atoms, 392 k-points, 35 empty bands, spin-polarised): 10 min on 16 vCPUs (AMD EPYC)."]}}